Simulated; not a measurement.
{"formula": "Rb2K2Au2O", "space_group": "Immm", "property": "orbital make-up of the electronic states", "method": {"name": "r²SCAN, with Löwdin's projections of the states", "program": "our DFT code", "known_error": "In our tests on 61 crystals, our DFT code and VASP agreed within 0.05 eV on a centre and 1 point on a share nine times in ten, but another choice of orbitals often changes a share by 10 to 60% of itself, and typically moves a centre by 0.1 eV, or by 0.3 for an early metal's d and 0.7 for a metal's p."}, "notes": ["Our DFT code projects the states on free atoms' orbitals, made orthogonal by Löwdin's method, and our own script averages over energy, so counts and shares are approximate.", "A shell's centre is the mean energy of the middle 80% of its filled states, over all its element's atoms, and its marks are the means around their 10% and 90% points. Its count includes its share of the bonds, so a formally empty shell has one too.", "What a shell has below the lowest energy that is counted, as in the 2s bands of N, O and F, is left out, so its count can be short.", "Energies are from the valence-band top, and states are counted down to −12 eV, or −17 for Rb 4p and K 3p. A shell may have gaps between its marks, so its centre is a mean and needn't be a level. Weight in a distant band can pull a mark far out, and the centre too.", "The shares of the highest filled and the lowest empty state are means over any states that are degenerate with them. Those within 0.3 eV can differ, since a flatter band nearby can outweigh that state.", "These states are calculated without spin–orbit coupling, which would split Au 5d and Rb 4p.", "The remaining notes are on the crystal's structure and ground state.", "In an intermetallic compound, boride, carbide or silicide of a transition metal, the gap in r²SCAN can be too wide as well as too narrow."], "caution": "Some of these results are doubtful; see the notes after them.", "structure": {"cell": {"a": 4.255, "b": 7.237, "c": 14.688}, "sites": [["Rb", "4g", 0, 0.2483, 0], ["K", "4i", 0, 0, 0.3269], ["Au", "4j", 0.5, 0, 0.1569], ["O", "2c", 0.5, 0.5, 0]], "relaxed_in": "r²SCAN", "starting_structure": "a calculated one from the Alexandria database"}, "values": {"filled_shells": {"Rb 4p": {"electrons_per_atom": 6.0, "centre_eV": -11.01, "lower_mark_eV": -11.3, "upper_mark_eV": -10.7}, "K 3p": {"electrons_per_atom": 6.0, "centre_eV": -14.1, "lower_mark_eV": -14.3, "upper_mark_eV": -13.7}, "Au 5d": {"electrons_per_atom": 9.9, "centre_eV": -2.85, "lower_mark_eV": -3.0, "upper_mark_eV": -2.7}, "O 2p": {"electrons_per_atom": 5.4, "centre_eV": -0.24, "lower_mark_eV": -0.4, "upper_mark_eV": -0.1}}, "shares_within_0.3_eV_of_the_valence_band_top_percent": {"O 2p": 89, "the rest": 10}, "shares_within_0.3_eV_of_the_conduction_band_bottom_percent": {"O 2p": 4, "the rest": 96}, "shares_of_the_highest_filled_state_percent": {"O 2p": 94, "the rest": 6}, "shares_of_the_lowest_empty_state_percent": {"O 2p": 2, "the rest": 98}}, "ground_state": {"method": "r²SCAN", "program": "our DFT code", "energy_above_hull_meV_per_atom": 64, "magnetic_order": "none"}, "notes_on_the_results": {"notes": ["The highest energy at which Rb 4p holds most of the states is −10.58 eV, and the next band begins 7.30 eV above that. The highest energy at which K 3p holds most of the states is −13.58 eV, and the next band begins 2.05 eV above that.", "The rest of the states lies in shells that aren't named, such as most elements' outer s, or in no orbital, as between the atoms. At the conduction-band bottom it is so large that the named shells are a poor description. Most metals' empty p shells aren't projected on, so their neighbours' counts and shares take in part of that weight."]}, "run_times": {"this_property": ["Our DFT code, r²SCAN single point with density of states (7 atoms, 7×7×7 k-mesh, 14×14×14 k-mesh for the density of states): 45 s on 16 vCPUs (Intel Xeon)."]}}